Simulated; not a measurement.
{"fragment": "Ir(C2H4)2(acac)", "formula": "IrC9H15O2", "covered_by": "Zn*, 25 in the cell, or 15.5 a nm²", "abbreviations": {"acac": "acetylacetonate, C5H7O2"}, "face": "Ir(111)", "about": "Part of a network of reactions for the thermal atomic layer deposition of Ir on itself. The slab was cut from the crystal at rev-vdW-DF2's lattice (a = 3.859 Å), and is 11.1 Å thick, with its lowest 67% of atoms held. In rev-vdW-DF2's tests of this slab with Cl, CO and an adatom, a finer k-mesh than the energies' moved an energy of adsorption by up to 0.02 eV (1.0%), a wider cell (where the site was the same) by 0.05 eV (2.3%), and more held layers by 0.06 eV (2.9%), where the percentages are of those energies' mean size.", "method": "Plane-wave PAW DFT in our DFT code. rev-vdW-DF2 made the structures and vibrations, from starts that learned potentials proposed, and r²SCAN+rVV10, optB88-vdW and RPBE are single points on those structures. optB88-vdW is close kin to rev-vdW-DF2, so their agreement shows little. RPBE has no dispersion, so it binds large fragments too weakly, to the slab and to each other. A star marks what is adsorbed. Energies are electronic, with no zero-point energy unless they say so. PET-MAD ran with D3 dispersion. The slab is Ir150, with its lowest 100 atoms held, in a cell of 1.61 nm² by 32.5 Å, with a dipole correction. Its k-mesh is 2×2 shifted for structures and 3×3 shifted for energies, which are extrapolated from a Gaussian smearing of 0.2 eV. Each energy had a search for lower electronic states. rev-vdW-DF2's also tested for a magnet, and the other methods have spin only where it found one. In a bond or a structure the slab's atoms are marked (s) and the layer's (l), and z is from the slab's highest atom under the layer alone. Atoms count as bonded within 1.22 times the sum of their covalent radii plus 0.1 Å, and hollows of different stacking aren't told apart. Wavenumbers are with the slab held still, so by the reduced mass the stretch of a bond to one of its atoms is too low, by up to about half where that atom is much the lighter. The layer is held still too, so the stretch of a heavy atom's bond to one of its light atoms can be several times too low. The layer serves as the surface. Its atoms stay near their places in the lowest arrangement found in which all touch the slab, and none of the slab's moves by over about 1.8 Å. Each energy is taken against that layer alone. Whatever the equation names is added to the whole layer. Whether such a layer would form, or last at a process's temperature, isn't tested here.", "the_layer_alone_in_rev-vdW-DF2": {"copies_by_their_bonds": {"Zn to 3 Ir": 25}, "contacts_of_bonding_length_between_copies": {"Zn–Zn": 75}}, "known_errors": ["Against 9 binding energies of H, O and small molecules on Ru, Rh and Ir, derived from measurements, the mean absolute error was 0.33 eV (29% of the mean size) in rev-vdW-DF2, 0.49 (43%) in r²SCAN+rVV10, 0.33 (29%) in optB88-vdW and 0.29 (25%) in RPBE. In rev-vdW-DF2, all of them were too strong. RPBE's error is mostly that of NH₃ and two alkanes, which it binds too weakly or not at all. In rev-vdW-DF2, 7 differences between them of over 0.2 eV (0.61 on average) were 25% off, and 100% had the right sign. So rev-vdW-DF2 missed our pass mark (0.2 eV and 25%, with differences under 50% off and 85% right in sign). Trends between faces are barely tested. No measured case had a halogen, a precursor or a large ligand, or was on Mo or a compound.", "In all 26 whole reactions that were checked against tabulated enthalpies (of metal halides, carbonyls and RuO₄), all four methods put the way from the gaseous precursor to the film too far uphill, by a mean 1.6 to 1.9 eV a molecule (47% to 57% of the mean size). Their spread doesn't show this error, and how it's shared among the steps is unknown.", "That check is of clean faces. Among spectators only two values were checked, water's binding among O on Ru and CO's barrier to burning among O on Rh (with 0.44 of a layer, against the measured 0.5), and the mean absolute error was 0.18 eV (20% of the mean size) in rev-vdW-DF2, 0.33 (37%) in r²SCAN+rVV10, 0.18 (21%) in optB88-vdW and 0.27 (30%) in RPBE. These are too few for a pass.", "A lower arrangement may exist. A fragment that is no step's reactant has seldom had such a start.", "Of 161 random states and tops on covered faces, a search twice as long from another seed found one lower by over 0.1 eV for 29 (18%), by 1.12 eV at most, and only a higher one for 25. It found one for 1 of the 2 that had none.", "In 14 random cases with no spin in the narrower cells, VASP's r²SCAN+rVV10 gave the saddles' heights over their two ends within 0.008 eV of this program's on average (1.0% of their mean size), and 0.04 eV at worst."], "search": "The learned potential PET-MAD relaxed 112 starts, and then 96 changes to the lowest. The starts brought the free molecule down onto the layer, and as that could bond its centre to the surface, 72 more were docked. Another learned potential relaxed the lowest again, with more starts. DFT relaxed 4 of the proposed structures.", "reaction": "Ir(C2H4)2(acac)(g) → Ir(C2H4)2(acac)*", "its_energy_eV": {"covered": {"rev-vdW-DF2": -0.83, "r²SCAN+rVV10": -1.04, "optB88-vdW": -1.06, "RPBE": 0.45, "range": "1.51 eV, 179% of their mean size (0.23 eV without RPBE)", "signs": "differ, but only by RPBE's"}, "clean": {"rev-vdW-DF2": -2.49, "r²SCAN+rVV10": -3.06, "optB88-vdW": -2.48, "RPBE": 0.33}}, "rise_from_the_clean_face_eV": {"rev-vdW-DF2": 1.66, "r²SCAN+rVV10": 2.02, "optB88-vdW": 1.42, "RPBE": 0.12, "range": "1.90 eV, 146% of their mean size (0.60 eV without RPBE)", "signs": "agree"}, "in_rev-vdW-DF2": {"bonded": "no bond to the slab", "bonded_on_the_clean_face": "Ir to 3 Ir; C to 1 Ir (×2); O to 1 Ir", "bonds_to_the_slab_Å": "none, and the nearest contact is 2.77 Å", "own_bonds_Å": {"Ir1–C2": 2.11, "Ir1–C5": 2.12, "C2–C5": 1.41, "Ir1–C8": 2.12, "Ir1–C11": 2.11, "C8–C11": 1.41, "C14–C18": 1.5, "Ir1–O19": 2.04, "C18–O19": 1.29, "C18–C20": 1.4, "C20–C22": 1.41, "C22–C23": 1.5, "Ir1–O27": 2.04, "C22–O27": 1.29}, "bader_charge_e": -0.07, "bader_charges_e": {"Ir1": 0.77, "C2": -0.08, "C5": -0.1, "C8": -0.1, "C11": -0.08, "C14": 0.01, "C18": 0.74, "O19": -1.1, "C20": -0.07, "C22": 0.74, "C23": 0.01, "O27": -1.1}, "work_function_eV": {"the_layer_alone": 4.69, "with_it": 4.24}, "wavenumbers_cm-1": "19 21 29 30 59 69 80 102 104 108 117 140 168 174 192 220 229 261 269 285 427 432 445 456 520 523 532 620 640 682 746 773 788 812 821 913 922 924 938 951 979 981 996 1007 1008 1012 1015 1181 1187 1188 1206 1216 1259 1343 1345 1378 1405 1407 1415 1420 1421 1434 1471 1483 1515 1518 2943 2945 2973 2977 3001 3003 3007 3008 3039 3040 3053 3054 3085 3089 3102", "structure_Å": "Ir1 0.00 0.00 5.96; C2 -1.86 -0.14 6.95; H3 -1.90 -0.96 7.68; H4 -2.12 0.84 7.35; C5 -2.04 -0.41 5.57; H6 -2.47 0.37 4.93; H7 -2.23 -1.43 5.22; C8 0.49 -2.02 5.56; H9 1.41 -2.07 4.96; H10 -0.34 -2.61 5.16; C11 0.59 -1.77 6.95; H12 -0.17 -2.15 7.64; H13 1.57 -1.61 7.40; C14 -0.18 4.31 5.81; H15 -0.47 4.53 6.85; H16 -1.09 4.36 5.19; H17 0.53 5.08 5.47; C18 0.40 2.93 5.75; O19 -0.47 1.98 5.80; C20 1.80 2.77 5.69; H21 2.39 3.68 5.64; C22 2.51 1.56 5.76; C23 4.01 1.60 5.82; H24 4.33 1.47 6.87; H25 4.43 0.76 5.24; H26 4.42 2.54 5.44; O27 2.00 0.38 5.81"}, "notes": ["Ir(C2H4)2(acac)* is bound differently on the clean face (Ir to 3 Ir; C to 1 Ir (×2); O to 1 Ir), so the two faces' values are of unlike states."], "doubts": ["Some of these results are doubtful; see the notes after them."], "notes_on_the_results": {"doubts": ["On PET-MAD 23 of 112 starts of Ir(C2H4)2(acac)* on the clean face broke up, so it may split as it lands. Its state is only the lowest that stayed whole."]}, "run_times": ["a search for a fragment's layers with the learned potential PET-MAD (179 atoms): 5,122 s on 16 vCPUs (AMD EPYC).", "anneals by molecular dynamics, and relaxations with a learned potential, and not DFT (175 atoms): 144 s on one shared H100.", "relaxations with a learned potential, and not DFT, 2 runs (175 to 202 atoms): 4 to 21 s each on one shared H100.", "rev-vdW-DF2 relaxation of a slab in our DFT code, 6 runs (175 to 202 atoms): 151 to 1,293 s each on 16 vCPUs (AMD EPYC, Intel Xeon).", "a run of our DFT code that needed more memory, 2 runs (175 atoms): 319 to 1,212 s each on 16 vCPUs (AMD EPYC, Intel Xeon).", "rev-vdW-DF2 single point on a slab in our DFT code, with a search for lower electronic states, 2 runs (175 atoms): 772 to 1,021 s each on 32 vCPUs (AMD EPYC).", "a search for a fragment's poses with the learned potential PET-MAD (202 atoms): 2,956 s on 16 vCPUs (Intel Xeon).", "r²SCAN+rVV10 single point on a slab in our DFT code, with a search for lower electronic states (175 atoms): 1,300 s on 16 vCPUs (Intel Xeon).", "optB88-vdW single point on a slab in our DFT code, with a search for lower electronic states (175 atoms): 674 s on 16 vCPUs (Intel Xeon).", "RPBE single point on a slab in our DFT code, with a search for lower electronic states (175 atoms): 680 s on 16 vCPUs (Intel Xeon).", "rev-vdW-DF2 single point on a slab in our DFT code, with a search for lower electronic states (175 atoms): 173 s on 16 vCPUs (Intel Xeon).", "a run of our DFT code that needed more memory (202 atoms): 1,115 s on 32 vCPUs (AMD EPYC).", "rev-vdW-DF2 single point on a slab in our DFT code, with a search for lower electronic states (202 atoms): 1,042 s on 60 vCPUs (AMD EPYC).", "rev-vdW-DF2 force constants of an adsorbate by finite differences in our DFT code, 5 runs (202 atoms): 2,302 to 8,393 s each on 16 vCPUs (AMD EPYC, Intel Xeon).", "r²SCAN+rVV10 single point on a slab in our DFT code, with a search for lower electronic states (202 atoms): 599 s on 32 vCPUs (AMD EPYC).", "optB88-vdW single point on a slab in our DFT code, with a search for lower electronic states (202 atoms): 218 s on 32 vCPUs (AMD EPYC).", "RPBE single point on a slab in our DFT code, with a search for lower electronic states (202 atoms): 217 s on 32 vCPUs (Intel Xeon)."]}